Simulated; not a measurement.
{"formula": "Cs2PbF4", "space_group": "I4/mmm", "property": "relaxed structure and formation energy", "method": {"name": "r²SCAN", "program": "dft", "known_error": "On oxides and halides in our tests, it missed measured formation enthalpies by 0.07 eV per atom and volumes by 1% on average. Its competing phases and elements may have used any of our builds. Put on one zero, their energies agreed within 0.13 meV per atom in nine of ten, but about one magnetic run in fifty ended in another state."}, "notes": ["A learned potential took the relaxation's first steps, and DFT finished it. No distortion of lower symmetry was looked for, except any that an order of spins or orbitals brings, so the crystal may be unstable against one.", "The values with spin–orbit coupling rest on a further run, with no atom moved. All the others leave it out. In our tests on four compounds of Pb, formation energies lay 0.12 eV per atom below measured enthalpies on average without the coupling, and 0.03 below with it.", "The hull is built from a list of measured and predicted phases of these elements, in the same method. Most of those were relaxed by a learned potential and then loosely by DFT, which in a few left the potential's cell as it was.", "Without spin–orbit coupling, which lowers free atoms of Tl, Pb, Bi and Po, the cohesive energy is too high.", "A label such as F1 counts that element's sites, in the structure's order.", "The formation energy is relative to bcc Cs, fcc Pb and F₂ molecules.", "Our list of phases has no other structure of this formula, so none was compared.", "Without spin–orbit coupling, the gap in r²SCAN of a halide of Tl or Pb is typically about 10% too narrow.", "With spin–orbit coupling a gap in r²SCAN is usually too narrow, so it needn't be nearer the real one than the gap without."], "structure": {"cell": {"a": 4.818, "c": 14.928}, "sites": [["Cs", "4e", 0, 0, 0.3535], ["Pb", "2a", 0, 0, 0], ["F", "4c", 0, 0.5, 0], ["F", "4e", 0, 0, 0.1627]], "relaxed_in": "r²SCAN", "before_relaxation": {"source": "a calculated one, made by putting other elements into a structure from the Materials Project or the Crystallography Open Database and relaxing it with the learned potential PET-OMat", "space_group": "I4/mmm", "cell": {"a": 4.893, "c": 15.104}, "sites": [["Cs", "4e", 0, 0, 0.3527], ["Pb", "2a", 0, 0, 0], ["F", "4c", 0, 0.5, 0], ["F", "4e", 0, 0, 0.1626]]}}, "values": {"formation_energy_eV_per_atom": -2.739, "energy_above_hull_meV_per_atom": 12, "cohesive_energy_eV_per_atom": 3.84, "band_gap_eV": 3.83, "gap_is_direct": true, "least_direct_gap_eV": 3.83, "density_g_per_cm3": 5.26, "volume_Å3_per_atom": 24.75, "magnetic_order": "none", "formation_energy_with_spin_orbit_eV_per_atom": -2.688, "band_gap_with_spin_orbit_eV": 3.03, "least_direct_gap_with_spin_orbit_eV": 3.03, "dimensions_of_bonding": 3, "is_polar": false, "nearest_neighbours_Å": {"Pb–F": 2.41, "Cs–F": 2.85}, "neighbours": {"Cs": "9 F (1 at 2.85, 4 at 3.25 and 4 at 3.42 Å)", "Pb": "6 F (4 at 2.41 and 2 at 2.43 Å) [PbF₆ octahedron]", "F1": "2 Pb at 2.41 Å (180° apart) and 4 Cs at 3.25 Å", "F2": "1 Pb at 2.43 Å and 5 Cs (1 at 2.85 and 4 at 3.42 Å)"}, "lowest_mixture_of_other_formulas": [{"formula": "CsPbF3", "space_group": "Pnma", "share_of_atoms": 0.714, "formation_energy_eV_per_atom": -2.709, "structure_is_by_analogy": true}, {"formula": "CsF", "space_group": "Fm-3m", "share_of_atoms": 0.286, "formation_energy_eV_per_atom": -2.856, "structure_is_from": "the Materials Project"}], "energy_above_that_mixture_meV_per_atom": 12}, "notes_on_the_results": {"notes": ["Through its 6 F, Pb shares corners with 4 Pb (Pb–F–Pb 180°). That count leaves out Cs.", "The CsPbF₃ in the mixture lies 12 meV per atom below a measured form, which is in space group Pm-3m (COD 1525673).", "The relaxed crystal is itself among the listed phases, one from OQMD.", "No moments survive from a start with parallel spins.", "The band gap is direct, at the zone-boundary point k = (0.5, 0.5, 0). The valence bands are as high at the zone-boundary point k = (0.5, 0.5, 0.5), to within 0.01 eV. Here k is in the reciprocal axes of the conventional cell."]}, "run_times": {"relaxation_and_ground_state": ["The learned potential PET-MAD, first guess at the structure, which DFT may not use (7 atoms): 10 s on 4 vCPUs (Intel Xeon).", "r²SCAN single point, 3 runs (7 atoms): from 5 s (32 k-points) to 9 s (243 k-points) on 4 vCPUs (Intel Xeon), summing to 23 s.", "r²SCAN relaxation (7 atoms, 75 k-points, 4 steps): 8 s on 4 vCPUs (Intel Xeon).", "r²SCAN single point with band energies, 2 runs (7 atoms, 75 k-points): 7 s (bands at 40 k-points) and 10 s (bands at 8 k-points) on 4 vCPUs (Intel Xeon).", "r²SCAN+SOC single point with band energies (7 atoms, 32 k-points, bands at 7 k-points): 13 s on 4 vCPUs (Intel Xeon).", "r²SCAN+SOC single point with band energies (7 atoms, 32 k-points, with a search for the band edges over many further k-points): 8 s on 16 vCPUs (Intel Xeon).", "Together these used 6.9 vCPU-minutes."]}}